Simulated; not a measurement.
{"formula": "KLaSi(CN2)4", "space_group": "P2_12_12", "property": "Seebeck coefficient against doping and temperature", "of": {"carriers": "electrons"}, "method": {"name": "Boltzmann equation at a constant relaxation time, on r²SCAN's bands with spin–orbit coupling", "program": "The DFT code and BoltzTraP2 26.3.1", "known_error": "In our only tests with gaps over 1 eV in r²SCAN, on three oxides and TiCoSb, whose gaps reach 2.2 eV, it fell short of all 14 measured coefficients, typically by a third. Our checks add no k-points between the lines that a note describes, so a value can occasionally be off by several times what they show, above all where many bands cross near an edge, as in a supercell."}, "notes": ["Each mass is that of one parabolic band with as many electrons and the same conductivity or Seebeck coefficient.", "The values without an axis are for grains of all orientations side by side.", "While one sign of carrier conducts, the coefficient depends on how the relaxation time changes with energy, and not on its length. The second set of values has scattering in proportion to the density of states, which in doped crystals missed measurements by more, nearly always falling short, and sometimes had the wrong sign.", "Doping only moves the Fermi level in the static crystal's bands, which is crude at 10²¹ per cm³. Phonon drag and polarons are left out, and whether the crystal can be so doped or so heated isn't calculated.", "The remaining notes are on the crystal's structure and ground state.", "The gap in r²SCAN is typically 20 to 30% too narrow, by our tests."], "caution": "Some of these results are doubtful; see the notes after them.", "structure": {"cell": {"a": 7.581, "b": 9.511, "c": 6.901}, "sites": [["K", "2a", 0, 0, 0.0812], ["La", "2b", 0, 0.5, 0.7409], ["Si", "2b", 0, 0.5, 0.2473], ["C", "4c", 0.1709, 0.2707, 0.3643], ["C", "4c", 0.2141, 0.7, 0.1258], ["N", "4c", 0.0999, 0.3873, 0.4059], ["N", "4c", 0.1365, 0.5858, 0.0873], ["N", "4c", 0.2106, 0.3073, 0.8462], ["N", "4c", 0.2364, 0.1604, 0.3291]], "relaxed_in": "r²SCAN", "starting_structure": "a calculated one from the Materials Project"}, "values": {"net_doping_per_cm3": [1e+18, 1e+19, 1e+20, 1e+21], "seebeck_coefficient_microvolt_per_K": {"300 K": [-712, -514, -316, -122], "600 K": [-766, -567, -369, -168], "900 K": [-801, -602, -404, -204]}, "seebeck_coefficient_with_scattering_by_density_of_states_microvolt_per_K": {"300 K": [-665, -467, -270, -84], "600 K": [-735, -536, -338, -139], "900 K": [-776, -577, -379, -179]}, "seebeck_coefficient_by_axis_microvolt_per_K": {"a": {"300 K": [-706, -508, -310, -114], "600 K": [-759, -561, -362, -161], "900 K": [-795, -596, -398, -198]}, "b": {"300 K": [-714, -516, -319, -125], "600 K": [-768, -569, -371, -170], "900 K": [-801, -603, -404, -204]}, "c": {"300 K": [-730, -532, -335, -144], "600 K": [-793, -595, -396, -199], "900 K": [-837, -638, -440, -243]}}, "conductivity_over_relaxation_time_1e18_per_ohm_m_s": {"300 K": [0.0064, 0.064, 0.63, 5.3], "600 K": [0.0034, 0.034, 0.33, 2.9], "900 K": [0.0019, 0.019, 0.19, 1.7]}, "conductivity_over_relaxation_time_by_axis_1e18_per_ohm_m_s": {"a": {"300 K": [0.0068, 0.068, 0.66, 5.4], "600 K": [0.0034, 0.034, 0.34, 2.8], "900 K": [0.0019, 0.019, 0.19, 1.7]}, "b": {"300 K": [0.012, 0.12, 1.2, 9.8], "600 K": [0.0063, 0.063, 0.62, 5.4], "900 K": [0.0037, 0.037, 0.36, 3.2]}, "c": {"300 K": [0.00066, 0.0066, 0.066, 0.6], "600 K": [0.00042, 0.0042, 0.042, 0.38], "900 K": [0.00028, 0.0028, 0.028, 0.26]}}, "fermi_level_above_the_conduction_band_bottom_eV": {"300 K": [-0.16, -0.1, -0.04, 0.04], "600 K": [-0.38, -0.26, -0.14, -0.01], "900 K": [-0.62, -0.45, -0.27, -0.08]}, "conductivity_mass_in_electron_masses": {"300 K": [4.4, 4.4, 4.5, 5.3], "600 K": [8.3, 8.3, 8.5, 9.8], "900 K": [14, 14, 15, 16]}, "seebeck_mass_in_electron_masses": {"300 K": [5.4, 5.4, 5.4, 4.6], "600 K": [4.1, 4.1, 4.1, 3.6], "900 K": [3.6, 3.6, 3.6, 3.3]}, "highest_power_factor_over_relaxation_time_1e10_W_per_m_K2_s": {"300 K": 9.5, "600 K": 8.4, "900 K": 7.1}, "doping_at_that_power_factor_per_cm3": {"300 K": 5e+20, "600 K": 7e+20, "900 K": 1e+21}, "seebeck_coefficient_at_that_power_factor_microvolt_per_K": {"300 K": -183, "600 K": -199, "900 K": -204}, "gap_of_these_bands_eV": 4.28}, "ground_state": {"method": "r²SCAN", "program": "dft", "energy_above_hull_meV_per_atom": 27, "magnetic_order": "none"}, "notes_on_the_results": {"notes": ["The bands have a gap of 4.28 eV, against a gap of 4.29 eV without spin–orbit coupling. r²SCAN puts empty f bands too low and filled ones too high, so these results would be unreliable if the narrow f bands of La lay near a band edge, which this calculation doesn't tell.", "Within 0.3 eV of their bottom, the conduction bands have minima at the zone-boundary point k = (0, 0.5, 0) (one valley), at the zone-boundary point k = (0, 0.5, 0) (one valley, 0.02 eV higher), at a point near k = (0, 0.27, 0.5) (one valley, in one spin–orbit branch, 0.15 eV higher), at Γ (one valley, in one spin–orbit branch, 0.17 eV higher) and further off at other points. Here k is in the reciprocal axes of the conventional cell. Valleys with a barrier of under 15 meV between them count as one. Where the coupling parts the spins, a valley that is named for a point may lie beside it. Where two bands cross, the interpolation can make the crossing look like a valley.", "The sums count the calculated bands' states within 1.2 eV of the band edges, with BoltzTraP2's limit on the Fermi function's argument (fd._FD_XMAX) set to 60. For the second set, our script finds the mean squared velocity at each energy in bins of 0.005 meV, on up to eight randomly shifted k-meshes.", "BoltzTraP2 interpolated the bands from 342 k-points that symmetry leaves distinct, and misses further points near the edges by about 1 meV. The crystal's lattice planes lie up to 9.5 Å apart, so each k-point near a band edge was put on a line of 16 across the zone, at right angles to those planes. As a check, the sums were repeated with lines of half as many, and with a Fourier series that is smoother from one line to the next, each time with other random shifts. That changes the given tables of Seebeck coefficients and conductivities by 5% or less, with a coefficient's size taken as at least 86 μV/K and at most 500.", "The highest power factor is sought among the dopings of 10¹⁷ to 10²¹ per cm³ that give the coefficient the carriers' own sign, and leave the Fermi level within 0.5 eV of the gap. At 900 K it is still rising at one of those limits."]}, "run_times": {"this_property": ["r²SCAN+SOC single point with band energies, 2 runs (30 atoms, 24 k-points): 69 s (bands at 24 k-points) and 3.0 min (bands at 82 k-points) on 16 vCPUs (Intel Xeon).", "r²SCAN+SOC single point with band energies, 2 runs (30 atoms, 24 k-points, bands at 139 k-points): 3.7 to 4.1 min each on 16 vCPUs (Intel Xeon).", "BoltzTraP2, band interpolation and Boltzmann transport, 3 runs (30 atoms, 58 bands): from 53 s (342 irreducible k-points) to 56 s (190 irreducible k-points) on 4 vCPUs (AMD EPYC), summing to 2.7 min.", "BoltzTraP2, band interpolation and search for valleys (30 atoms, 58 bands, 70 irreducible k-points): 3 s on 4 vCPUs (AMD EPYC).", "Together these used 3.4 vCPU-hours."]}}